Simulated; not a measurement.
{"formula": "K4AgBr5", "space_group": "I4", "property": "effective masses", "method": {"name": "r²SCAN+rVV10 without spin–orbit coupling or phonons, as the bare bands' conductivity masses, averaged over each edge's carriers at 300 K", "program": "The DFT code and BoltzTraP2 26.3.1", "known_error": "In our tests against HSE06 with spin–orbit coupling, r²SCAN's mean masses were 8% off for the electrons of 12 semiconductors and 13% off for the holes of nine, which were mostly too light."}, "notes": ["A carrier's mass is the harmonic mean over directions.", "The distance to the next band is the least at one k-point, among the states within 0.1 eV of the edge.", "Coordinates of k are in the reciprocal axes of the conventional cell.", "The remaining notes are on the crystal's structure and ground state.", "r²SCAN+rVV10 puts Cu's and Ag's filled d levels too high, so such a compound's gap is typically 1 to 2 eV too narrow, and can close."], "values": {"electron_mass_mₑ": 0.42, "electron_masses_by_direction_mₑ": {"in the ab plane": 0.43, "along c": 0.42}, "electron_density_of_states_mass_mₑ": 0.41, "effective_density_of_conduction_states_at_300_K_per_cm3": 6.7e+18, "conduction_bottom_at": "Γ", "distance_to_the_next_conduction_band_eV": 2.4, "hole_mass_mₑ": 2.3, "hole_masses_by_direction_mₑ": {"in the ab plane": 45, "along c": 0.79}, "hole_density_of_states_mass_mₑ": 8.2, "effective_density_of_valence_states_at_300_K_per_cm3": 5.9e+20, "valence_top_at": "zone-boundary point k = (0.5, 0.5, 0.5)", "distance_to_the_next_valence_band_eV": 0.02}, "structure": {"cell": {"a": 10.019, "c": 6.46}, "sites": [["K", "8c", 0.0933, 0.2992, 0], ["Ag", "2a", 0, 0, 0.454], ["Br", "2a", 0, 0, 0.0157], ["Br", "8c", 0.0916, 0.2767, 0.5008]], "relaxed_in": "r²SCAN+rVV10", "starting_structure": "a calculated one from the Alexandria database"}, "ground_state": {"method": "r²SCAN+rVV10", "program": "dft", "energy_above_hull_meV_per_atom": 30, "magnetic_order": "none"}, "run_times": {"this_property": ["r²SCAN+rVV10 single point with band energies, 2 runs (10 atoms, 32 k-points): 14 s (bands at 24 k-points) and 28 s (bands at 28 k-points) on 4 vCPUs (Intel Xeon).", "r²SCAN+rVV10 single point with band energies, 4 runs (10 atoms, 32 k-points): from 9 s (bands at 165 k-points) to 30 s (bands at 268 k-points) on 16 vCPUs, summing to 74 s.", "BoltzTraP2, band interpolation and Boltzmann transport (10 atoms, 3 bands, 445 irreducible k-points): 11 s on 4 vCPUs (AMD EPYC).", "Together these used 23 vCPU-minutes."]}}